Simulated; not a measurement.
{"formula": "Sr3Pd4Sb4", "space_group": "Immm", "property": "electric field gradients and quadrupole couplings", "method": {"name": "r²SCAN+rVV10", "program": "our DFT code", "known_error": "In our tests on 74 crystals, 83 quadrupole couplings of various elements lay typically 10% from the measured ones, and within 25% four times in five, though small ones can be far off."}, "notes": ["The gradients are for atoms at rest. Vzz is the tensor's principal value of largest size. A coupling is the size of eQVzz/h, for the isotope's tabulated quadrupole moment Q (Stone, IAEA, INDC(NDS)-0833, 2021). A site's number counts its element's sites in the structure's order.", "Spin–orbit coupling is left out, which can move the gradients at and beside Sb. In our tests it moved some heavy elements' by next to nothing, and Bi's in Bi₂Se₃ by over half."], "caution": "Some of these results are doubtful; see the notes after them.", "values": {"sites": {"Sr1": {"Vzz_1e21_V_per_m2": 2.12, "asymmetry": 0.03, "isotope": "87Sr", "quadrupole_coupling_size_MHz": 15.6, "highest_NQR_line_MHz": 2.6}, "Sr2": {"Vzz_1e21_V_per_m2": 0.94, "asymmetry": 0.71, "isotope": "87Sr", "quadrupole_coupling_size_MHz": 6.97, "highest_NQR_line_MHz": 1.11}, "Pd1": {"Vzz_1e21_V_per_m2": 1.63, "asymmetry": 0.32, "isotope": "105Pd", "quadrupole_coupling_size_MHz": 26.0, "highest_NQR_line_MHz": 7.64}, "Pd2": {"Vzz_1e21_V_per_m2": 8.91, "asymmetry": 0.48, "isotope": "105Pd", "quadrupole_coupling_size_MHz": 142, "highest_NQR_line_MHz": 40.9}, "Sb1": {"Vzz_1e21_V_per_m2": 29.0, "asymmetry": 0.08, "Vzz_axis": "along c (towards a neighbouring Sb)", "isotope": "121Sb", "quadrupole_coupling_size_MHz": 381, "highest_NQR_line_MHz": 114}, "Sb2": {"Vzz_1e21_V_per_m2": -1.88, "asymmetry": 0.86, "Vzz_axis": "along a", "isotope": "121Sb", "quadrupole_coupling_size_MHz": 24.7, "highest_NQR_line_MHz": 6.7}}}, "structure": {"cell": {"a": 4.555, "b": 4.63, "c": 26.251}, "sites": [["Sr", "2a", 0, 0, 0], ["Sr", "4j", 0.5, 0, 0.3487], ["Pd", "4i", 0, 0, 0.2501], ["Pd", "4j", 0.5, 0, 0.0985], ["Sb", "4i", 0, 0, 0.4453], ["Sb", "4j", 0.5, 0, 0.1976]], "relaxed_in": "r²SCAN+rVV10", "starting_structure": "a calculated one from the Alexandria database"}, "ground_state": {"method": "r²SCAN+rVV10", "program": "our DFT code", "energy_above_hull_meV_per_atom": 0, "magnetic_order": "none"}, "notes_on_the_results": {"notes": ["At Sb2, a coarser mesh of k-points changes the gradient by 15%.", "By Löwdin's projections, Sb1's p orbital along the axis of Vzz holds 0.99 electrons, and the two across it 1.33 each on average; Sb2's p orbital along the axis of Vzz holds 1.22 electrons, and the two across it 1.18 each on average. These counts move charge from anions to cations, so they compare only between sites with like neighbours, and to about 0.03 electron. In our tests such counts followed large changes of a gradient, but not always those of about 10%.", "The gradient at Pd1 and Pd2 is what is left of large parts that cancel. In our repeats of gradients over 0.3 × 10²¹ V/m² that passed our other checks, our DFT code's and VASP's sizes differed by over a quarter at 3 of 36 sites of Pd and 12 of 55 of Pt.", "At Sr1, Sr2, Pd1 and Pd2, a coarser mesh of k-points may change the gradient by up to a quarter, or by 0.04 × 10²¹ V/m² where it is small.", "Where the asymmetry is near 1, Vzz's sign and axis say little."]}, "run_times": {"this_property": ["Our DFT code, r²SCAN+rVV10 single point with electric field gradients, 2 runs (11 atoms): 15 s (324 k-points) and 22 s (675 k-points) on 16 vCPUs (AMD EPYC).", "Our DFT code, r²SCAN+rVV10 single point (11 atoms, 324 k-points): 24 s on 16 vCPUs (AMD EPYC).", "Together these used 16 vCPU-minutes."]}}